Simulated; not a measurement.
{"material": "amorphous SiO₂/largely crystalline HfO₂ with an oxide layer of 75% Li and 25% Ta", "family": "dipole layers between amorphous silica and largely crystalline hafnia", "design": {"dopant": "Ta", "codopant": "Li", "share": 75}, "added_cations_1e14_per_cm2": {"Li": 5.44, "Ta": 1.81}, "method": "Learned potentials made this structure. NEP89 quenched the two films, and PET-MAD relaxed them, and then, with every mass set to 25 u, melted the middle of the stack at 5000 K, held it at 3200 K for 4.5 ps, cooled it to 1400 K in 9 ps and then to 100 K, and relaxed it. r²SCAN at 500 eV (PAW, Γ point, dipole correction) then relaxed it for up to 12 steps, towards 0.12 eV/Å. Atoms tagged 0 stayed where the potentials put them, and those tagged 2 moved as one body. The undoped stacks' and crystalline oxides' values were calculated beforehand in the DFT code, with the same PAW files. A threshold shift is the vacuum step of a blank, which is the same stack with a layer of HfO₂, less this stack's.", "check_against_measurements": "This method missed its check: for six elements, differences between mean shifts were 0.32 V off, where 0.25 was allowed and predicting no change gives 0.44. That supports a large change's direction, and not its size. The other quantities are unchecked. No measured shift was compared for Li.", "limits": "There is no silicon channel, gate metal or fixed charge, and the layer was put at the interface by hand. The potentials have no explicit long-range electrostatics. PET-MAD's energies favour large dipoles more than r²SCAN's do, so it probably exaggerates differences between layers. The slab's free faces can set its gap. The melt's height is fixed by an assumed volume for each oxide, which the added thickness mostly repeats.", "note": "This is one small glass. Its step scatters from glass to glass by 0.6 to 1.2 V, depending on the layer, so only the mean of many is a prediction. A state's shares are as the DFT code divides it among the atoms, and another division would give other shares.", "zero_of_the_shifts": "The blank only adds HfO₂ to HfO₂, which should shift nothing, yet its vacuum step lies 0.26 ± 0.05 V from that of the stack with no layer, for an unknown cause. So the zero of these shifts is unsure by about that much, and those from the blank were mostly more negative than the measured ones.", "threshold_shift_of_all_cells_V": {"mean": -0.899, "standard_error": 0.077, "cells": 127, "mean_from_the_stack_with_no_layer": -0.644}, "r2SCAN": {"vacuum_step_hafnia_less_silica_eV": -2.792, "slab_gap_eV": 2.383, "highest_filled_state_shares": {"O": 0.94, "Si": 0.05, "Hf": 0.0, "Li": 0.01, "Ta": 0.0}, "lowest_empty_state_shares": {"O": 0.4, "Si": 0.0, "Hf": 0.22, "Li": 0.02, "Ta": 0.36}, "threshold_shift_V": 1.148, "largest_force_left_eV_per_angstrom": 0.092, "dopants": {"Li": {"effective_coordination_number": 2.86, "oxygen_bond_angstrom": 1.914, "share_of_its_oxygens_on_Si": 0.64, "share_of_its_oxygens_on_Hf": 0.29}, "Ta": {"effective_coordination_number": 3.9, "oxygen_bond_angstrom": 1.869, "share_of_its_oxygens_on_Si": 0.22, "share_of_its_oxygens_on_Hf": 0.44}}, "Si_O_Si_bridges": 43, "oxygens_on_one_Si": 10, "O_O_bonds": 0}, "structure_from_the_learned_potentials": {"cell_angstrom": [10.5, 10.5, 28.0], "elements": "O O O O O O Si Si Si O O O Si O Si Si Si Si O O O O O Si O O O Si O O Si O O O Si O O O Si O O Si O O O O O Si Si O Si O O O O O Si O O Si O Si O Si Si Si O O Si O O O O Hf Hf O Hf Hf O O Hf O O O Hf O O O O O O O Hf O Hf O O O O O Hf Hf O O O Hf Hf Hf O Hf O Hf O O O Hf O Hf O O O O O Hf O O O O O Hf O O Hf O Hf O O O Hf O O Hf Hf O Li Li Li O O O Li O O O Ta O O Ta Li Li", "tags": "1100110000001101000110000111010110110110110000010000101110000101010101111222211212222121212221212122212221121111211212122121111222121111111122121111111111111111", "positions_angstrom": [[5.85, 5.985, 15.748], [2.858, 2.82, 11.143], [2.245, 6.961, 5.935], [9.739, 0.756, 5.148], [0.847, 1.26, 11.086], [7.031, 10.136, 10.102], [4.377, 3.445, 6.716], [8.325, 4.834, 6.497], [2.793, 5.748, 6.863], [3.972, 4.904, 6.084], [1.731, 2.239, 8.786], [9.006, 8.667, 5.476], [5.388, 9.685, 13.596], [3.993, 9.788, 12.632], [6.05, 4.673, 8.724], [7.601, 0.18, 11.501], [5.438, 9.182, 6.552], [8.047, 7.608, 6.273], [8.058, 1.578, 6.919], [6.73, 9.988, 12.72], [3.48, 7.828, 10.642], [2.16, 9.079, 7.686], [0.265, 2.458, 6.725], [9.608, 6.411, 8.508], [4.755, 3.789, 8.276], [7.038, 3.802, 9.658], [1.438, 9.443, 12.044], [0.282, 10.261, 11.142], [3.973, 8.956, 5.877], [8.331, 4.198, 11.79], [6.451, 1.424, 6.797], [7.372, 1.802, 11.547], [7.033, 1.74, 16.667], [10.213, 9.863, 7.355], [7.391, 6.419, 15.499], [0.272, 3.716, 10.458], [1.187, 9.284, 5.278], [5.521, 6.068, 9.438], [3.823, 4.091, 11.661], [9.506, 5.06, 7.609], [9.472, 5.97, 10.064], [9.805, 4.835, 11.21], [5.422, 9.258, 8.196], [1.712, 4.614, 7.335], [3.032, 2.526, 6.602], [6.487, 8.022, 6.146], [5.645, 2.652, 6.085], [3.932, 6.487, 9.704], [9.346, 2.083, 6.059], [3.34, 6.514, 8.176], [2.411, 8.58, 6.15], [6.914, 4.845, 7.343], [2.654, 7.589, 13.217], [8.411, 7.38, 7.882], [0.395, 9.493, 9.762], [9.226, 10.297, 11.66], [1.425, 2.585, 10.349], [0.404, 7.352, 8.279], [8.251, 6.157, 5.56], [1.647, 2.975, 7.357], [6.047, 0.08, 5.993], [2.951, 8.63, 12.001], [5.942, 1.275, 8.33], [7.012, 3.352, 11.213], [10.173, 9.781, 5.734], [5.614, 10.477, 9.277], [8.738, 3.546, 5.575], [4.391, 0.232, 10.2], [0.667, 8.96, 8.299], [5.432, 3.66, 11.614], [8.361, 5.126, 15.256], [3.382, 5.244, 10.58], [0.617, 6.357, 17.805], [2.095, 4.344, 21.319], [9.092, 4.338, 21.326], [0.343, 0.202, 21.028], [0.348, 6.927, 22.421], [7.44, 8.182, 18.722], [5.69, 9.356, 19.145], [7.346, 5.453, 21.041], [3.391, 7.86, 15.103], [7.346, 0.204, 21.035], [5.598, 5.784, 22.852], [0.328, 2.924, 20.837], [3.844, 1.674, 22.42], [9.012, 6.79, 19.123], [2.093, 0.534, 22.838], [3.517, 6.262, 18.127], [5.592, 2.972, 22.805], [2.074, 9.002, 18.816], [2.103, 8.227, 22.784], [3.862, 8.177, 20.832], [0.34, 1.676, 22.42], [0.595, 1.181, 16.905], [3.853, 6.93, 22.42], [7.973, 6.955, 16.963], [9.099, 8.225, 22.798], [7.332, 9.508, 16.963], [2.099, 5.788, 22.844], [2.087, 2.974, 22.787], [5.599, 9.589, 21.316], [0.118, 8.058, 18.778], [9.095, 0.529, 22.845], [3.848, 0.204, 21.026], [5.603, 8.226, 22.795], [7.331, 2.576, 18.728], [5.57, 0.243, 16.89], [5.598, 4.338, 21.328], [7.948, 7.666, 14.598], [3.755, 2.502, 18.724], [2.106, 3.968, 19.098], [5.314, 5.229, 17.639], [5.59, 0.529, 22.843], [8.955, 2.634, 14.56], [5.176, 8.207, 14.226], [7.342, 1.676, 22.428], [5.588, 1.487, 18.703], [9.094, 9.588, 21.318], [3.708, 1.094, 17.042], [9.101, 5.782, 22.849], [3.852, 2.925, 20.839], [9.556, 10.154, 14.668], [3.85, 5.451, 21.036], [2.079, 10.468, 17.188], [2.653, 6.093, 15.618], [5.518, 4.018, 19.219], [7.325, 4.202, 17.357], [9.086, 2.972, 22.803], [7.34, 2.922, 20.842], [2.097, 9.593, 21.312], [9.09, 9.331, 19.229], [0.345, 5.45, 21.035], [4.11, 8.066, 18.73], [4.246, 8.908, 16.922], [0.312, 2.441, 18.613], [9.117, 4.081, 19.215], [5.404, 0.182, 14.889], [9.018, 1.599, 18.734], [2.072, 5.049, 17.244], [3.854, 3.858, 17.112], [0.342, 8.175, 20.835], [7.351, 6.929, 22.427], [9.259, 5.328, 17.71], [7.352, 8.174, 20.837], [9.368, 4.37, 13.67], [0.869, 9.449, 14.013], [1.849, 5.671, 13.082], [0.037, 5.316, 12.532], [10.197, 8.681, 16.865], [3.394, 4.538, 13.109], [10.06, 1.386, 15.326], [5.855, 6.856, 18.707], [2.091, 9.359, 15.466], [6.096, 3.406, 14.41], [7.497, 3.206, 15.467], [0.257, 3.939, 17.123], [2.069, 1.35, 18.976], [8.746, 8.995, 15.761], [3.678, 1.027, 11.532], [4.581, 4.503, 14.454]]}, "structure_after_r2SCAN": {"cell_angstrom": [10.5, 10.5, 28.0], "elements": "O O O O O O Si Si Si O O O Si O Si Si Si Si O O O O O Si O O O Si O O Si O O O Si O O O Si O O Si O O O O O Si Si O Si O O O O O Si O O Si O Si O Si Si Si O O Si O O O O Hf Hf O Hf Hf O O Hf O O O Hf O O O O O O O Hf O Hf O O O O O Hf Hf O O O Hf Hf Hf O Hf O Hf O O O Hf O Hf O O O O O Hf O O O O O Hf O O Hf O Hf O O O Hf O O Hf Hf O Li Li Li O O O Li O O O Ta O O Ta Li Li", "tags": "1100110000001101000110000111010110110110110000010000101110000101010101111222211212222121212221212122212221121111211212122121111222121111111122121111111111111111", "positions_angstrom": [[6.068, 5.474, 15.499], [2.899, 2.803, 11.115], [2.245, 6.961, 5.935], [9.739, 0.756, 5.148], [0.907, 1.251, 11.118], [7.154, 10.1, 9.985], [4.377, 3.445, 6.716], [8.325, 4.834, 6.497], [2.793, 5.748, 6.863], [3.972, 4.904, 6.084], [1.731, 2.239, 8.786], [9.006, 8.667, 5.476], [5.501, 9.417, 13.452], [4.044, 9.63, 12.636], [6.05, 4.673, 8.724], [7.666, 0.115, 11.414], [5.438, 9.182, 6.552], [8.047, 7.608, 6.273], [8.058, 1.578, 6.919], [6.812, 9.833, 12.587], [3.522, 7.814, 10.575], [2.16, 9.079, 7.686], [0.265, 2.458, 6.725], [9.608, 6.411, 8.508], [4.755, 3.789, 8.276], [7.053, 3.786, 9.633], [1.507, 9.404, 12.005], [0.337, 10.251, 11.145], [3.973, 8.956, 5.877], [8.387, 4.106, 11.755], [6.451, 1.424, 6.797], [7.389, 1.731, 11.485], [7.274, 1.244, 16.495], [10.213, 9.863, 7.355], [7.614, 5.908, 15.271], [0.299, 3.696, 10.429], [1.187, 9.284, 5.278], [5.547, 6.064, 9.441], [3.88, 4.059, 11.613], [9.506, 5.06, 7.609], [9.493, 5.964, 10.072], [9.83, 4.805, 11.185], [5.422, 9.258, 8.196], [1.712, 4.614, 7.335], [3.032, 2.526, 6.602], [6.487, 8.022, 6.146], [5.645, 2.652, 6.085], [3.961, 6.473, 9.676], [9.346, 2.083, 6.059], [3.34, 6.514, 8.176], [2.411, 8.58, 6.15], [6.914, 4.845, 7.343], [2.633, 7.444, 13.083], [8.411, 7.38, 7.882], [0.439, 9.51, 9.756], [9.284, 10.28, 11.634], [1.452, 2.57, 10.343], [0.404, 7.352, 8.279], [8.251, 6.157, 5.56], [1.647, 2.975, 7.357], [6.047, 0.08, 5.993], [2.984, 8.555, 11.936], [5.942, 1.275, 8.33], [7.057, 3.286, 11.166], [10.173, 9.781, 5.734], [5.687, 10.46, 9.265], [8.738, 3.546, 5.575], [4.552, 0.204, 10.297], [0.667, 8.96, 8.299], [5.49, 3.636, 11.6], [8.601, 4.614, 15.092], [3.42, 5.233, 10.574], [0.839, 5.838, 17.659], [2.311, 3.802, 21.106], [9.308, 3.796, 21.112], [0.559, -0.339, 20.815], [0.565, 6.386, 22.208], [7.656, 7.663, 18.5], [5.898, 8.845, 18.928], [7.562, 4.912, 20.828], [3.569, 7.515, 14.901], [7.562, -0.338, 20.822], [5.814, 5.242, 22.639], [0.544, 2.383, 20.624], [4.061, 1.133, 22.208], [9.216, 6.283, 18.896], [2.309, -0.007, 22.625], [3.741, 5.726, 17.969], [5.808, 2.43, 22.592], [2.285, 8.508, 18.644], [2.32, 7.686, 22.571], [4.078, 7.635, 20.619], [0.556, 1.134, 22.207], [0.805, 0.721, 16.728], [4.069, 6.388, 22.207], [8.176, 6.457, 16.733], [9.315, 7.683, 22.585], [7.541, 8.998, 16.762], [2.315, 5.246, 22.631], [2.303, 2.433, 22.574], [5.815, 9.048, 21.103], [0.333, 7.551, 18.558], [9.311, -0.012, 22.632], [4.064, -0.338, 20.813], [5.819, 7.684, 22.582], [7.567, 2.077, 18.516], [5.796, -0.255, 16.786], [5.814, 3.797, 21.115], [8.143, 7.148, 14.355], [3.968, 2.025, 18.512], [2.317, 3.474, 18.885], [5.536, 4.721, 17.414], [5.806, -0.012, 22.63], [9.193, 2.143, 14.348], [5.32, 7.879, 13.954], [7.558, 1.134, 22.214], [5.815, 0.996, 18.541], [9.31, 9.047, 21.105], [3.931, 0.618, 16.909], [9.318, 5.24, 22.636], [4.069, 2.384, 20.626], [9.744, 9.654, 14.487], [4.066, 4.91, 20.823], [2.29, 10.024, 17.056], [2.808, 5.79, 15.5], [5.728, 3.52, 19.003], [7.538, 3.7, 17.15], [9.302, 2.431, 22.59], [7.557, 2.381, 20.629], [2.313, 9.052, 21.099], [9.299, 8.812, 19.02], [0.561, 4.909, 20.822], [4.316, 7.539, 18.517], [4.448, 8.417, 16.731], [0.527, 1.974, 18.403], [9.343, 3.574, 18.993], [5.569, -0.21, 14.819], [9.248, 1.098, 18.554], [2.298, 4.583, 17.008], [4.064, 3.379, 16.886], [0.559, 7.633, 20.622], [7.567, 6.388, 22.214], [9.483, 4.831, 17.485], [7.568, 7.632, 20.624], [9.608, 3.95, 13.538], [1.049, 8.948, 13.881], [1.905, 5.553, 12.964], [0.085, 5.218, 12.522], [10.374, 8.126, 16.644], [3.504, 4.466, 13.091], [10.304, 0.884, 15.109], [6.068, 6.354, 18.465], [2.273, 8.983, 15.34], [6.337, 2.902, 14.2], [7.73, 2.694, 15.263], [0.479, 3.463, 16.884], [2.273, 0.877, 18.816], [8.927, 8.468, 15.538], [3.733, 1.023, 11.542], [4.965, 4.196, 14.158]]}, "run_times": ["melt and quench of 2 cells with the learned potential PET-MAD, 64 runs (160 atoms): 2,686 to 5,239 s each on 4 vCPUs (AMD EPYC, Intel Xeon).", "r²SCAN relaxation, 127 runs (160 atoms): 99 to 911 s each on 16 vCPUs (AMD EPYC, Intel Xeon).", "HSE06 single point, 3 runs (160 atoms): 622 to 738 s each on 16 vCPUs (Intel Xeon)."]}